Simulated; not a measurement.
{"formula": "Ba5Ga2Al3Sn", "space_group": "P-6m2", "property": "surface energy and work function", "of": {"face": "(1 0 -1 0)", "terminations": ["half a plane of Ba, with 2 Al at 0.82 Å beneath it as cut", "half a plane of Ba, with Al at 1.65 Å beneath it as cut"]}, "method": {"name": "r²SCAN on a slab", "program": "dft", "known_error": "In our r²SCAN tests, work functions were 0.2 eV too low on average and up to 0.7 (37 faces of 16 crystals), and five elements' mean surface energies within 21% of measurement; compounds' are untested."}, "notes": ["The surface stress is rough: in our test on one face of a metal, it went from 0.8 to 1.9 N/m with the mesh and the thickness.", "The cut leaves half of one plane on each side, and a face that ends in a whole plane can have very different values.", "The slab's two sides differ, so its energy and stress are their means, and any pair of numbers is in the order of the terminations.", "The slab is bare and stoichiometric. A learned potential (PET-OMat) chose its cut and starting positions, from which r²SCAN relaxed it, with its middle held. A reconstruction may have been missed, and no other thickness was tried.", "The values leave out spin–orbit coupling."], "values": {"mean_surface_energy_J_per_m2": 0.66, "work_function_eV": [2.14, 2.19], "mean_tensile_surface_stress_averaged_over_directions_N_per_m": 0.5, "outer_atoms_move_out_from_slab_middle_A": [{"Ba": -0.16}, {"Ba": -0.4}]}, "structure": {"cell": {"a": 5.99, "c": 11.192}, "sites": [["Ba", "1a", 0, 0, 0], ["Ba", "2h", "1/3", "2/3", 0.3261], ["Ba", "2i", "2/3", "1/3", 0.2014], ["Ga", "2g", 0, 0, 0.3227], ["Al", "3k", 0.8257, 0.1743, 0.5], ["Sn", "1c", "1/3", "2/3", 0]], "relaxed_in": "r²SCAN", "starting_structure": "a calculated one from the Open Quantum Materials Database", "slab": {"atoms": 22, "thickness_A": 10.4, "surface_cell": {"a": 5.99, "b": 11.19, "gamma": 90.0}}}, "ground_state": {"method": "r²SCAN", "program": "dft", "energy_above_hull_meV_per_atom": 0, "magnetic_order": "none"}, "notes_on_the_results": {"notes": ["The cut breaks 10.4 Ba–Al (3.57 to 3.73 Å), 10.4 Ba–Ba (3.73 to 4.51 Å), 7.5 Ba–Ga (3.46 to 3.71 Å), 6.0 Ba–Sn (3.46 to 4.13 Å) and 3.0 Al–Al (2.86 Å) bonds per nm², for the two new faces together.", "Another cut of this face gives 0.67 J/m², as the mean of its two sides."]}, "run_times": {"this_property": ["The learned potential PET-OMat, first guess at the structure, which DFT may not use (11 atoms): 12 s on 4 vCPUs (AMD EPYC).", "The learned potential PET-OMat, screening and relaxations of candidate slabs, 3 runs (at most 112 atoms): from 72 s (1 face) to 5.3 min (12 faces) on 16 vCPUs (AMD EPYC), summing to 7.8 min.", "r²SCAN relaxation in a fixed cell, 6 runs (cell with vacuum): from 10 s (11 atoms, 49 k-points, 5 steps) to 1.9 min (33 atoms, 21 k-points, 6 steps) on 16 vCPUs (Intel Xeon), summing to 6.8 min.", "r²SCAN single point (11 atoms, 100 k-points, cell with vacuum): 35 s on 4 vCPUs (Intel Xeon).", "r²SCAN single point, 9 runs: from 18 s (11 atoms, 600 k-points) to 2.5 min (33 atoms, 50 k-points, cell with vacuum) on 16 vCPUs (Intel Xeon), summing to 11 min.", "Together these used 7.0 vCPU-hours.", "These runs were for 6 cuts of its faces together."]}}